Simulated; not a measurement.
{"formula": "Zr3SnO8", "space_group": "P-43m", "property": "Pockels effect", "method": {"name": "r²SCAN perturbation theory for χ⁽²⁾, the Raman tensors, the Born charges and the vibrations at Γ, in a clamped cell at 0 K and at low optical frequency", "program": "The DFT code, with our own scripts for combining those by Veithen, Gonze and Ghosez's formula", "known_error": "In our tests on ten bulk crystals with gaps over 1.5 eV in r²SCAN, a main entry was typically 16% from the measured one and 0.6 to 1.3 times it, but three or four times off against films of AlN and GaN, and other entries were rougher."}, "notes": ["r is in Voigt's notation, with x, y and z along a, b and c. Symmetry gives the entries that aren't listed, and all change sign in the inverted crystal.", "Each largest value is over all polarisations of the light and directions of the field. The field's sense, which isn't given, is the one that makes r positive, and its parts' signs follow that.", "A field E changes the refractive index n by −n³rE/2.", "A direction in square brackets is a lattice vector's.", "The values leave out spin–orbit coupling.", "The remaining notes are on the crystal's structure and ground state.", "The gap in r²SCAN is typically 20 to 30% too narrow, by our tests."], "values": {"largest_r_pm_per_V": 3.55, "largest_n3r_pm_per_V": 39.7, "largest_n3r_over_the_permittivity_along_the_field_pm_per_V": 1.12, "of_the_largest_r": {"light_polarised": "along [111]", "field": "along [111]", "electrons_part_pm_per_V": 0.85, "ions_part_pm_per_V": 2.7, "clamped_permittivity_along_the_field": 35.3, "vibrations_that_give_most": [{"frequency_cm-1": 495, "part_pm_per_V": 0.96, "kinetic_energy": "96% on O"}, {"frequency_cm-1": 116, "part_pm_per_V": 0.94, "kinetic_energy": "53% on O and 43% on Sn"}, {"frequency_cm-1": 188, "part_pm_per_V": 0.83, "kinetic_energy": "53% on Zr, 33% on O and 14% on Sn"}]}, "r_pm_per_V": {"r41": 3.08}, "electrons_parts_pm_per_V": {"r41": 0.74}, "ions_parts_pm_per_V": {"r41": 2.34}, "refractive_index": 2.237}, "structure": {"cell": {"a": 5.128}, "sites": [["Zr", "3c", 0, 0.5, 0.5], ["Sn", "1a", 0, 0, 0], ["O", "4e", 0.2219, 0.2219, 0.2219], ["O", "4e", 0.711, 0.711, 0.711]], "relaxed_in": "r²SCAN", "starting_structure": "a calculated one from the Alexandria database"}, "ground_state": {"method": "r²SCAN", "program": "dft", "energy_above_hull_meV_per_atom": 48, "magnetic_order": "none"}, "notes_on_the_results": {"notes": ["The electrons' response keeps r²SCAN's own gap, which is about 4.7 eV on its k-mesh, though a mesh can miss the band edges. The cell is clamped, as above its acoustic resonances, so the part that a piezoelectric strain adds is left out.", "The product n³r is largest for about the same light and field as r.", "The ratio of n³r to the clamped permittivity along the field is largest for about the same light and field as r."]}, "run_times": {"this_property": ["r²SCAN DFPT Raman tensors and χ⁽²⁾ with their ground state (12 atoms, 3×3×3 k-mesh, 4×4×4 k-mesh for the density and further k-points of its own for the field's response): 22 s on 16 vCPUs (AMD EPYC).", "r²SCAN DFPT Γ-point phonons, permittivity and Born charges with their ground state (12 atoms, 5×5×5 k-mesh, further k-points of its own for the field's response): 49 s on 4 vCPUs (Intel Xeon 6975P-C).", "Together these used 9.1 vCPU-minutes."]}}